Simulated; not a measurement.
{"formula": "CrFe7", "space_group": "I4/mmm", "property": "magnetic ground state among collinear orders", "method": {"name": "r²SCAN", "program": "dft", "known_error": "On metals of V to Ni other than oxides and halides in our tests, it told rightly whether a magnet has a net moment or is an antiferromagnet in 82 of 96, made strong magnets' net moments 14% too large on average, and gave moments to 13 of 22 that have no magnetic order. Its competing phases and elements may have used any of our builds. Put on one zero, their energies agreed within 0.13 meV per atom in nine of ten, but about one magnetic run in fifty ended in another state."}, "notes": ["The moments are spins alone, and a site's is that within a sphere whose radius is about 0.4 of its atom's shortest bond.", "A label such as Fe1 counts that element's sites, in the structure's order.", "Moments that are too large can reverse the polarisation's sign, as they do in iron.", "r²SCAN puts the magnetic metals Cr, Fe and Co too low in energy beside many of their compounds, so one that has been made can seem unstable, most of all where that element is among its competing phases.", "In our tests r²SCAN made most magnetic metals' net moments too large, a few by over half. A weak moment can be several times too large, and even a large one may not be real."], "caution": "Some of these results are doubtful; see the notes after them.", "values": {"magnetic_order": "ferrimagnetic", "kind_of_order_is_decided_in_this_method": true, "net_moment_μB_per_formula_unit": 14.8, "magnetisation_T": 1.83, "site_moments_μB": {"Cr": -2.63, "Fe1": 2.43, "Fe2": 2.71, "Fe3": 2.68}, "spin_polarisation_at_fermi_level_percent": -9, "list_of_orders": [{"order": "the ground state's order (spins opposed in none of the Fe2–Fe3 pairs at 2.47 Å, all of the Cr–Fe3 pairs at 2.49 Å, none of the Fe1–Fe3 pairs at 2.49 Å and none of the Fe3–Fe3 pairs at 2.84 Å)", "energy_meV_per_magnetic_atom": 0}, {"order": "spins opposed in 1/4 of the Fe2–Fe3 pairs at 2.47 Å, 3/4 of the Cr–Fe3 pairs at 2.49 Å, 1/4 of the Fe1–Fe3 pairs at 2.49 Å and half of the Fe3–Fe3 pairs at 2.84 Å", "energy_meV_per_magnetic_atom": 162}, {"order": "spins opposed in none of the Fe2–Fe3 pairs at 2.47 Å, all of the Cr–Fe3 pairs at 2.49 Å, all of the Fe1–Fe3 pairs at 2.49 Å and none of the Fe3–Fe3 pairs at 2.84 Å", "energy_meV_per_magnetic_atom": 168}]}, "structure": {"cell": {"a": 4.043, "c": 11.505}, "sites": [["Cr", "2a", 0, 0, 0], ["Fe", "2b", 0, 0, 0.5], ["Fe", "4e", 0, 0, 0.251], ["Fe", "8g", 0, 0.5, 0.1267]], "relaxed_in": "r²SCAN", "starting_structure": "a calculated one from the Alexandria database"}, "ground_state": {"method": "r²SCAN", "program": "dft", "energy_above_hull_meV_per_atom": 31}, "notes_on_the_results": {"notes": ["By their coarse meshes of k-points, the list's energies can be several meV off.", "The polarisation is averaged over about 0.1 eV, and is negative since it favours the minority spin.", "Spins are parallel out to 2.47 Å, and opposed in all of the Cr–Fe3 pairs at 2.49 Å and in none of the Fe1–Fe3 pairs at 2.49 Å.", "This is the lowest state found from 55 collinear starts. The list's distances and energies, per Cr or Fe atom, are from rougher runs with fewer k-points, on the structure relaxed from parallel spins. Some spins of a parallel start turned over by themselves, so there is no relaxed parallel state to compare with. The list leaves out further states, from +182 up."]}}